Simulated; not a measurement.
{"formula": "Ag3SnCl8", "space_group": "C222", "property": "band gap", "method": {"name": "HSE06, without phonons or spin–orbit coupling", "program": "dft", "known_error": "In our tests HSE06 left no gap in two magnets that are measured to have one of about 1 eV or more."}, "notes": ["The calculation keeps the crystal's symmetry, so it could miss a gap that needs orbitals or charges to order, or atoms to pair.", "The remaining notes are on the crystal's structure and ground state.", "Without a U, r²SCAN+rVV10 can turn an insulating oxide or halide with moments into a metal.", "r²SCAN+rVV10 can give a metal moments that are too large, or that the real one lacks, and can choose the wrong order."], "caution": "Some of these results are doubtful; see the notes after them.", "structure": {"cell": {"a": 7.055, "b": 11.012, "c": 7.614}, "sites": [["Ag", "2a", 0, 0, 0], ["Ag", "4k", 0.25, 0.25, 0.7632], ["Sn", "2d", 0, 0, 0.5], ["Cl", "4g", 0, 0.2352, 0], ["Cl", "4h", 0, 0.2259, 0.5], ["Cl", "8l", 0.25, -0.0026, 0.7218]], "relaxed_in": "r²SCAN+rVV10", "starting_structure": "a calculated one from the Alexandria database"}, "values": {"band_gap_eV": 0.0, "sizes_of_the_largest_moments_within_atomic_spheres_μB": {"Cl": 0.15, "Ag": 0.14}}, "ground_state": {"method": "r²SCAN+rVV10", "program": "dft", "energy_above_hull_meV_per_atom": 13, "band_gap_eV": 0.0, "band_gap_with_spin_orbit_eV": 0.0, "magnetic_order": "ferromagnetic"}, "notes_on_the_results": {"notes": ["Neither spin has a gap at the Fermi level in HSE06.", "HSE06's run for the gap ends with other moments than the ground state's: the net moment per formula unit goes from 0.23 to 0.83 μB.", "The remaining notes are on the crystal's structure and ground state.", "The ground state's Fermi level lies about 0.6 eV below a gap of about 1.2 eV, with 1 hole between them for every 12 atoms."]}, "run_times": {"this_property": ["HSE06 single point with band energies (12 atoms, 48 k-points, bands at 13 k-points, spin-polarised): 79 s on 16 vCPUs (AMD EPYC).", "PBEsol+U single point (12 atoms, 8 k-points, spin-polarised): 10 s on 4 vCPUs (AMD EPYC).", "HSE06 single point (12 atoms, 48 k-points, spin-polarised): 38 s on 16 vCPUs (AMD EPYC).", "Together these used 32 vCPU-minutes."]}}